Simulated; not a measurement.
{"formula": "Y2Ga2Se", "space_group": "R-3m", "property": "relaxed structure and formation energy", "method": {"name": "r²SCAN", "program": "dft", "known_error": "On compounds other than oxides and halides in our tests, it missed measured formation enthalpies by 0.06 eV per atom and volumes by 1.6% on average. Its competing phases and elements may have used any of our builds. Put on one zero, their energies agreed within 0.13 meV per atom in nine of ten, but about one magnetic run in fifty ended in another state."}, "notes": ["A learned potential took the relaxation's first steps, and DFT finished it. No distortion of lower symmetry was looked for, except any that an order of spins or orbitals brings, so the crystal may be unstable against one.", "The hull is built from a list of measured and predicted phases of these elements, in the same method. Most of those were relaxed by a learned potential and then loosely by DFT, which in a few left the potential's cell as it was.", "In our tests the cohesive energies of 22 transition metals missed by 0.4 eV per atom on average, and a compound carries its elements' errors in proportion.", "The states at the Fermi level are averaged over about 0.1 eV.", "The formation energy is relative to hcp Y (ferromagnetic in r²SCAN, unlike the real metal; the moments lower that metal by about 40 meV per Y atom), α-Ga and trigonal Se.", "Our list of phases has no other structure of this formula, so none was compared."], "structure": {"cell": {"a": 4.11, "c": 22.895}, "sites": [["Y", "6c", 0, 0, 0.4101], ["Ga", "6c", 0, 0, 0.18], ["Se", "3a", 0, 0, 0]], "relaxed_in": "r²SCAN", "before_relaxation": {"source": "a guess, made by putting other elements into another crystal's structure, and relaxing or resizing it with learned potentials", "space_group": "R-3m", "cell": {"a": 4.09, "c": 23.151}, "sites": [["Y", "6c", 0, 0, 0.4103], ["Ga", "6c", 0, 0, 0.1805], ["Se", "3a", 0, 0, 0]]}}, "values": {"formation_energy_eV_per_atom": -1.336, "energy_above_hull_meV_per_atom": 0, "cohesive_energy_eV_per_atom": 4.63, "band_gap_eV": 0.0, "states_at_fermi_level_per_eV_per_atom": 0.2, "unenhanced_sommerfeld_coefficient_mJ_per_K2_per_mol_of_atoms": 0.47, "density_g_per_cm3": 5.89, "volume_Å3_per_atom": 22.33, "magnetic_order": "none", "dimensions_of_bonding": 3, "is_polar": false, "nearest_neighbours_Å": {"Ga–Ga": 2.45, "Y–Ga": 2.95, "Y–Se": 2.95}, "neighbours": {"Y": "3 Ga at 2.95 Å and 3 Se at 2.95 Å", "Ga": "3 Ga at 2.45 Å and 3 Y at 2.95 Å", "Se": "6 Y at 2.95 Å [SeY₆ octahedron]"}, "lowest_mixture_of_other_formulas": [{"formula": "YGa2", "space_group": "P6/mmm", "share_of_atoms": 0.557, "formation_energy_eV_per_atom": -0.773, "structure_is_from": "the Materials Project"}, {"formula": "Y5GaSe4", "space_group": "I4/m", "share_of_atoms": 0.286, "formation_energy_eV_per_atom": -1.832, "structure_is_from": "Alexandria"}, {"formula": "Y5Se6", "space_group": "C2/m", "share_of_atoms": 0.157, "formation_energy_eV_per_atom": -2.145, "structure_is_from": "Alexandria"}], "energy_above_that_mixture_meV_per_atom": -45}, "notes_on_the_results": {"notes": ["Through its 3 Se, Y shares edges with 3 Y, and corners with 9 Y (Y–Se–Y 88 to 180°). That count leaves out Ga.", "The relaxed crystal is itself among the listed phases, one built by analogy with a form of Tb₂Ga₂Se.", "No lower state came from starting with parallel spins.", "Its electrons could fill whole bands, but these overlap the next by at least 1.08 eV."]}, "run_times": {"relaxation_and_ground_state": ["The learned potential PET-MAD, first guess at the structure, which DFT may not use (5 atoms): 10 s on 4 vCPUs (AMD EPYC).", "r²SCAN single point, 5 runs (5 atoms): from 7 s (338 k-points, light settings) to 11 s (864 k-points) on 4 vCPUs (AMD EPYC), summing to 46 s.", "r²SCAN relaxation (5 atoms, 392 k-points, 6 steps): 16 s on 4 vCPUs (AMD EPYC).", "r²SCAN single point with band energies (5 atoms, 400 k-points, bands at 213 k-points): 13 s on 4 vCPUs (AMD EPYC).", "Together these used 5.7 vCPU-minutes."]}}